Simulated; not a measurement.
{"formula": "FeV2Se5", "space_group": "Cmcm", "property": "electric field gradients and quadrupole couplings", "method": {"name": "r²SCAN+rVV10", "program": "dft", "known_error": "In our tests on 74 crystals, none a known magnet or with a U, 83 quadrupole couplings lay typically 10% from the measured ones, but small ones can be far off, and in four salts with nearly degenerate d orbitals Fe's Mössbauer splittings were mostly 1.6 to 3 times too large."}, "notes": ["The gradients are for atoms at rest. Vzz is the tensor's principal value of largest size. A coupling is the size of eQVzz/h, for the isotope's tabulated quadrupole moment Q (Stone, IAEA, INDC(NDS)-0833, 2021). A site's number counts its element's sites in the structure's order.", "The gradients are those of the magnetic state, whose order, uneven filling of the orbitals or slight distortion can give a site a gradient or an asymmetry that the structure's symmetry forbids. Where it makes a site's atoms differ, the largest is given. An NQR line leaves out the hyperfine field of that order, which would split it.", "The remaining notes are on the crystal's structure and ground state.", "Without a U, r²SCAN+rVV10 can turn an insulating sulfide or selenide with moments into a metal, as r²SCAN did GaV₄S₈ in our tests, though most such metals had no gap in HSE06 either.", "r²SCAN+rVV10 can give a metal moments that are too large, or that the real one lacks, and can choose the wrong order."], "caution": "Some of these results are doubtful; see the notes after them.", "values": {"sites": {"Fe": {"Vzz_1e21_V_per_m2": 5.6, "asymmetry": 0.21}, "V": {"Vzz_1e21_V_per_m2": -2.34, "asymmetry": 0.24, "Vzz_axis": "at 61° to its shortest bond (to Se)", "isotope": "51V", "quadrupole_coupling_size_MHz": 2.94, "highest_NQR_line_MHz": 0.627}, "Se1": {"Vzz_1e21_V_per_m2": -5.5, "asymmetry": 0.1}, "Se2": {"Vzz_1e21_V_per_m2": 7.14, "asymmetry": 0.74}, "Se3": {"Vzz_1e21_V_per_m2": -9.84, "asymmetry": 0.69}}}, "structure": {"cell": {"a": 3.387, "b": 12.892, "c": 15.434}, "sites": [["Fe", "4c", 0, 0.1903, 0.25], ["V", "8f", 0, 0.2809, 0.6019], ["Se", "4c", 0, 0.8198, 0.25], ["Se", "8f", 0, 0.0808, 0.1306], ["Se", "8f", 0, 0.3499, 0.0517]], "relaxed_in": "r²SCAN+rVV10", "starting_structure": "a calculated one, made by putting other elements into a structure from the Materials Project or the Crystallography Open Database and relaxing it with the learned potential PET-OMat"}, "ground_state": {"method": "r²SCAN+rVV10", "program": "dft", "energy_above_hull_meV_per_atom": 59, "magnetic_order": "antiferromagnetic", "kind_of_order_is_decided_in_this_method": false}, "notes_on_the_results": {"notes": ["By Löwdin's projections, V's d orbitals hold 3.80 electrons, and dxy + dx²−y² − (dxz + dyz)/2 − dz² is −0.18, with z along the axis of Vzz. These counts move charge from anions to cations, so they compare only between sites with like neighbours, and to about 0.03 electron. A positive imbalance makes Vzz more positive, but uneven p orbitals, which aren't counted, often outweigh it.", "At Fe, Se1, Se2 and Se3, a coarser mesh of k-points may change the gradient by up to a quarter, or by 0.04 × 10²¹ V/m² where it is small.", "The remaining notes are on the crystal's structure and ground state.", "The magnetic order is undecided, since the lowest states are too close to rank with confidence."]}, "run_times": {"this_property": ["r²SCAN+rVV10 single point with electric field gradients, 2 runs (32 atoms, spin-polarised): 2.1 min (108 k-points) and 2.2 min (156 k-points) on 16 vCPUs (AMD EPYC).", "r²SCAN+rVV10 single point (32 atoms, 162 k-points, spin-polarised): 3.8 min on 16 vCPUs (AMD EPYC).", "Together these used 2.2 vCPU-hours."]}}